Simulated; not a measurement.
{"formula": "CdGeN2", "space_group": "Pna2_1", "property": "point defect", "of": {"defect": "Cd on Ge's site"}, "method": {"name": "r²SCAN supercell at one k-point, searched from several starting structures in PBEsol, corrected for its size, and set against HSE06's band edges", "program": "VASP 6.6.1, with our DFT code for the band edges and the permittivity, and pydefect 0.10.1 for the correction", "known_error": "This sort of defect wasn't checked systematically, but donors' levels deeper than 0.1 eV were 0.4 eV from measured ones on average, and anion vacancies' 0.6 eV; formation energies were 0.5 eV off for Schottky and Frenkel pairs, nearly all in halides, and a like calculation of neutral oxygen vacancies was 0.8 eV off."}, "notes": ["Charges from 0 to −2 were calculated, in a supercell of 64 atoms whose images lie 10.4 Å apart. There, at one mean-value k-point, away from Γ, VASP relaxed eleven defect structures with PBEsol, and then, with r²SCAN, the best at each charge that the defect held. A relaxation stops, often at its first step in the second functional, once it is predicted to gain under 4 meV more in the first or 8 meV in the second, and that gain is counted. One that runs out of steps may have up to 50 meV left. The size correction (after Kumagai and Oba) uses a static permittivity of 10.8 to 11.9 by axis.", "Each charge's spin was chosen at a k-point that splits degenerate levels, and in PBEsol unless another came close there, so a higher one may be the true one. Only the nearest neighbours are listed, so longer bonds may be left out.", "The remaining notes are on the crystal's structure and ground state.", "The gap in r²SCAN is typically 20 to 30% too narrow, by our tests."], "caution": "Some of these results are doubtful; see the notes after them.", "values": {"host_band_gap_eV": 2.27, "stable_charges": [0, -1, -2], "further_charges_may_be_stable": true, "transition_levels": [{"charges": "0/-1", "above_valence_band_eV": null, "below_conduction_band_eV": null}, {"charges": "-1/-2", "above_valence_band_eV": 1.8, "below_conduction_band_eV": 0.47}], "formation_energy_with_fermi_level_at_valence_band_top_eV": {"0": null, "-1": 6.44, "-2": 8.24}, "formation_energy_with_fermi_level_in_mid_gap_eV": null, "growth_for_these_energies": {"chemical_potentials_from_elements_at_0_K_eV": {"Cd": 0.0, "Ge": -0.3}, "in_equilibrium_with": ["elemental Cd", "solid Ge₃N₄ from the Materials Project"]}, "unpaired_electrons": {"0": 2, "-1": 1, "-2": 0}}, "structure": {"cell": {"a": 5.613, "b": 6.891, "c": 5.425}, "sites": [["Cd", "4a", 0.0789, 0.1236, 0], ["Ge", "4a", 0.0662, 0.6254, 0.0033], ["N", "4a", 0.0475, 0.5928, 0.3435], ["N", "4a", 0.1143, 0.1576, 0.4151]], "relaxed_in": "r²SCAN", "starting_structure": "a calculated one from the Materials Project"}, "ground_state": {"method": "r²SCAN", "program": "our DFT code", "energy_above_hull_meV_per_atom": 0, "magnetic_order": "none"}, "notes_on_the_results": {"notes": ["Aligned by the mean electrostatic potential, HSE06's valence-band top lies 0.56 eV below r²SCAN's, and its conduction-band bottom 0.22 eV above r²SCAN's, whose gap is 1.48 eV with the supercell's settings. Unless it is said below, a deep level stays put while those edges move, so its depth changes by that edge's shift.", "It isn't clear whether one of its orbitals shifts with a band edge from r²SCAN to HSE06, which leaves its acceptor level (between 0.69 and 1.25 eV above the valence-band top) unsettled.", "At a charge of −2, it has 4 N at 2.17 Å, where Ge had 4 N at 1.86 Å. At a charge of −1, with one unpaired electron and 56% of the atoms' spin on three N, it has 4 N at 2.13 to 2.18 Å, where Ge had 4 N at 1.86 Å. At a charge of 0, with two unpaired electrons and 54% of the atoms' spin on three N, it has 4 N at 2.12 to 2.18 Å, where Ge had 4 N at 1.86 Å.", "By these energies the crystal can't form from N₂ at 1000 K and 1 bar (−1.03 eV for N), so the growth that needs the least of that gas is taken, whether or not it is the best.", "At a charge of −1 the defect can capture a hole from the valence-band top, which frees 1.25 eV. Its luminescence isn't settled, since its level (0/−1) turns on whether one of its orbitals moves with a band edge, which is in doubt, so these numbers are only for information. The atoms then move, by 1.2 amu^½ Å in mass-weighted distance, and give 0.21 eV to phonons, so the emission peaks at 1.04 eV. Of that relaxation, 0.13 eV is the correction for the cell's size, mostly for the ions' polarisation beyond it. The motion and its forces are only those within the cell. By the forces that set off that motion, the phonons' mean energy is 53 meV, and so the Huang–Rhys factor is 4.0. That makes the band 0.25 eV wide at half its height in the cold, and 0.28 eV at 300 K. The two states' parabolas cross 1.3 eV up, which is the classical barrier to capture without light. Any error in HSE06's gap passes into these energies.", "No run was made at a positive charge, since the search stops where PBEsol shows no level of the defect's own for more holes, so such a state isn't ruled out.", "These numbers aren't settled, and are only for information. With the Fermi level at the valence-band top, the formation energy came out at 5.19 eV at a charge of 0. Counted from the valence-band top, the runs put the level (0/−1) at 1.25 eV. In mid-gap the formation energy came out at 5.19 eV."]}, "run_times": {"this_property": ["Our DFT code, r²SCAN single point (16 atoms, 48 k-points): 8 s on 4 vCPUs (Intel Xeon 6975P-C).", "Our DFT code, HSE06 single point with band energies (16 atoms, 90 k-points, bands at 1 k-point): 1.9 min on 16 vCPUs (AMD EPYC).", "Our DFT code, r²SCAN single point with band energies (16 atoms, 108 k-points, bands at 4 k-points): 14 s on 4 vCPUs (AMD EPYC 9R45).", "Our DFT code, r²SCAN DFPT Γ-point phonons, permittivity and Born charges with their ground state (16 atoms, 120 k-points, further k-points of its own for the field's response): 9 s on one H100 GPU.", "pydefect, finite-size charge corrections, 15 runs: 2 to 3 s each on 4 vCPUs (AMD EPYC), summing to 34 s.", "Its runs, timed or not, include those on the perfect crystal, and any on an element, but not those behind its hull of competing phases."]}}